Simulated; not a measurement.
{"formula": "(H3O)Br·2H2O", "space_group": "P1", "property": "band gap", "method": {"name": "HSE06, without phonons or spin–orbit coupling, but for the values that name the coupling", "program": "dft", "known_error": "In our tests on crystals of molecules or rare-gas atoms, HSE06's gap was 2 to 4.6 eV narrower than our G₀W₀'s and 3.8 narrower than one measured band gap, though 0.3 above one edge of absorption."}, "caution": "The crystal's structure or ground state is in some doubt; see the notes after the results.", "structure": {"cell": {"a": 6.56, "b": 6.328, "c": 5.912, "alpha": 73.97, "beta": 89.39, "gamma": 73.37}, "sites": [["O", "1a", 0, 0, 0], ["O", "1a", -0.0438, 0.9881, 0.56], ["O", "1a", 0.3734, 0.7309, 0.0796], ["O", "1a", 0.3386, -0.037, 0.4797], ["O", "1a", 0.5844, 0.9997, 0.0839], ["O", "1a", 0.7234, 0.696, 0.6014], ["H", "1a", 0.2175, 0.8355, 0.0603], ["H", "1a", 0.1961, 0.9362, 0.5283], ["H", "1a", 0.3929, 0.6045, 0.2282], ["H", "1a", 0.3471, 0.1126, 0.5056], ["H", "1a", 0.4749, 0.8329, 0.0862], ["H", "1a", 0.522, 0.1413, 0.9568], ["H", "1a", 0.4755, 0.8361, 0.5456], ["H", "1a", 0.7707, 0.5959, 0.4991], ["H", "1a", 0.738, 0.9588, 0.0666], ["H", "1a", 0.7611, 0.599, 0.7655], ["H", "1a", 0.8749, 0.8778, 0.5619], ["H", "1a", 0.8898, 0.1314, 0.4354], ["H", "1a", 0.9842, 0.1506, 0.0268], ["H", "1a", 0.973, 0.0243, 0.8291], ["Br", "1a", 0.3695, 0.3947, 0.5991], ["Br", "1a", 0.894, 0.4607, 0.1561]], "relaxed_in": "r²SCAN+rVV10", "starting_structure": "a calculated one from the Alexandria database"}, "values": {"band_gap_eV": 5.34, "gap_type": "direct", "valence_top_at": "Γ", "conduction_bottom_at": "Γ", "least_direct_gap_eV": 5.34, "band_gap_with_spin_orbit_eV": 5.28}, "ground_state": {"method": "r²SCAN+rVV10", "program": "dft", "energy_above_hull_meV_per_atom": 21, "band_gap_eV": 4.51, "magnetic_order": "none"}, "notes_on_the_results": {"notes": ["The gap with spin–orbit coupling is HSE06's, less the 0.06 eV that the coupling takes from the gap in r²SCAN on this structure.", "The remaining notes are on the crystal's structure and ground state.", "The crystal's relaxation moved far from the starting structure.", "The crystal lies 21 meV per atom above another structure of this formula, one from the Materials Project in space group Cc, made of separate Br, H₂O and H₅O₂ groups."]}, "run_times": {"this_property": ["HSE06 single point with band energies (22 atoms, 36 k-points, bands at 6 k-points): 21 s on 16 vCPUs (Intel Xeon).", "r²SCAN single point (22 atoms, 48 k-points): 16 s on 4 vCPUs (Intel Xeon).", "r²SCAN single point (22 atoms, 180 k-points): 20 s on 16 vCPUs (Intel Xeon).", "r²SCAN single point with band energies (22 atoms, 48 k-points, bands at 154 k-points): 13 s on 16 vCPUs (Intel Xeon).", "r²SCAN single point with band energies (22 atoms, 48 k-points, bands at 7 k-points): 11 s on 4 vCPUs (Intel Xeon).", "r²SCAN+SOC single point with band energies (22 atoms, 48 k-points, with a search for the band edges over many further k-points): 41 s on 16 vCPUs (Intel Xeon).", "Together these used 27 vCPU-minutes.", "Of these, the runs added for a study of the band edges with spin–orbit coupling (methods run: r²SCAN, r²SCAN+SOC) used 22 vCPU-minutes.", "A calculation may also rest on runs that weren't added for it."]}}